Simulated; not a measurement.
{"formula": "CuFeO2", "space_group": "R-3m", "property": "relaxed structure and formation energy", "method": {"name": "r²SCAN+U (U = 2.5 eV on Fe)", "program": "dft", "known_error": "On oxides and halides with a U in our tests, it missed measured formation enthalpies by 0.03 eV per atom and volumes by 1% on average. Its competing phases and elements may have used any of our builds. Put on one zero, their energies agreed within 0.13 meV per atom in nine of ten, but about one magnetic run in fifty ended in another state."}, "notes": ["A learned potential took the relaxation's first steps, and DFT finished it. No distortion of lower symmetry was looked for, except any that an order of spins or orbitals brings, so the crystal may be unstable against one.", "The hull is built from a list of measured and predicted phases of these elements, in the same method. Most of those were relaxed by a learned potential and then loosely by DFT, which in a few left the potential's cell as it was.", "The energies of the metals with a U, and of O₂, F₂ and Cl₂, each have a shift that is fitted to measured formation enthalpies.", "The formation energy is relative to fcc Cu, Fe's fitted energy and O₂'s fitted energy.", "r²SCAN binds monovalent Cu in oxides too weakly against divalent Cu and the metal, by about 0.1 eV for each Cu atom in our test against measurement. So it makes Cu₂O unstable against CuO and Cu, though the real one is stable.", "Its gap is called direct or indirect in the zone of the magnetic cell, which is 4 times as large as the crystal's primitive cell and folds its bands.", "In our tests on oxides, the gap in r²SCAN with a U missed measured ones by 0.5 eV on average, and was about as often too wide as too narrow.", "r²SCAN+U can choose the wrong magnetic order, or give one to a crystal that really has none."], "caution": "Some of these results are doubtful; see the notes after them.", "structure": {"cell": {"a": 3.04, "c": 17.134}, "sites": [["Cu", "3a", 0, 0, 0], ["Fe", "3b", 0, 0, 0.5], ["O", "6c", 0, 0, 0.1066]], "relaxed_in": "r²SCAN+U (U = 2.5 eV on Fe)", "before_relaxation": {"source": "a measured one from the Crystallography Open Database", "space_group": "R-3m", "cell": {"a": 3.035, "c": 17.166}, "sites": [["Cu", "3a", 0, 0, 0], ["Fe", "3b", 0, 0, 0.5], ["O", "6c", 0, 0, 0.104]]}}, "values": {"formation_energy_eV_per_atom": -1.264, "energy_above_hull_meV_per_atom": 12, "band_gap_eV": 0.93, "gap_is_direct": false, "least_direct_gap_eV": 1.04, "density_g_per_cm3": 5.5, "volume_Å3_per_atom": 11.42, "magnetic_order": "antiferromagnetic", "kind_of_order_is_decided_in_this_method": true, "net_moment_μB_per_formula_unit": 0.0, "dimensions_of_bonding": 3, "is_polar": false, "nearest_neighbours_Å": {"Cu–O": 1.83, "Fe–O": 2.03}, "neighbours": {"Cu": "2 O at 1.83 Å (180° apart)", "Fe": "6 O at 2.03 Å [FeO₆ octahedron, angles 83 to 97°]", "O": "1 Cu at 1.83 Å and 3 Fe at 2.03 Å"}, "shortest_distances_of_other_pairs_Å": {"Cu–Cu": 3.04, "Fe–Fe": 3.04, "Cu–Fe": 3.35}, "lowest_mixture_of_other_formulas": [{"formula": "Fe2O3", "space_group": "R-3c", "share_of_atoms": 0.625, "formation_energy_eV_per_atom": -1.703, "structure_is_from": "the Materials Project"}, {"formula": "CuO", "space_group": "C2/c", "share_of_atoms": 0.25, "formation_energy_eV_per_atom": -0.845, "structure_is_from": "the Materials Project"}, {"formula": "Cu", "share_of_atoms": 0.125}], "energy_above_that_mixture_meV_per_atom": 12}, "measured": ["Measured at an unlisted temperature: a = 3.035 Å and c = 17.166 Å (Solid State Sciences 5, 1239, 2003; COD 1533117). The relaxed volume is 0.1% larger. In the measured cell, the relaxed fractional coordinates put every atom within 0.05 Å of its measured place.", "The measured enthalpy of formation is −1.329 eV per atom, at room temperature, taken here to be of the form with space group R-3m (quoted by Friedrich et al., arXiv:1811.08952, 2018).", "The measured optical gap is 1.47 eV, at an unstated temperature, taken here to be of the form with space group R-3m (quoted by Jin and Chumanov, RSC Advances, 2016).", "The measured magnetic order of its Fe atoms is antiferromagnetic, collinear, with four sublattices, by neutron diffraction, on a single crystal, at low temperature (Petrenko et al., Physical Review B, 2000).", "The measured ordered moment of its Fe atoms is 4.4 μB, by neutron diffraction (quoted by Daou et al., arXiv:1711.07202, 2017).", "The measured Néel temperature of its Fe atoms is 14.2 K, to an incommensurate order that lasts down to 11.1 K, by magnetisation and neutron diffraction, on a single crystal (Petrenko et al., arXiv:cond-mat/0007161, 2000).", "The measured direction of the moments is along c (quoted by Chakraborty and Dasgupta, arXiv:1801.00093, 2018).", "The measured bulk modulus is 148 GPa, by x-ray diffraction under pressure (quoted by Garg et al., arXiv:1409.3333, 2014).", "The measured highest Raman-active phonon that isn't an LO mode is 692 cm⁻¹, by Raman scattering, on a single crystal (Salke et al., Vibrational Spectroscopy, 2015).", "The measured isomer shift of its Fe atoms is 0.37 mm/s, against α-iron, at room temperature, by Mössbauer spectroscopy, on a polycrystal (Siedliska et al., Acta Physica Polonica A, 2018).", "The measured quadrupole splitting of its Fe atoms is 0.62 mm/s, at room temperature, by Mössbauer spectroscopy, on a polycrystal (Siedliska et al., Acta Physica Polonica A, 2018).", "A measured enthalpy of formation is usually for about 298 K, and from the elements in their standard states. It includes zero-point motion and the heat that the compound and its elements take up from 0 K, which a calculated formation energy leaves out.", "A real order can be non-collinear, or repeat over a longer distance than any of the few arrangements that are calculated.", "An ordered moment that is measured by neutrons includes the orbital part, and in an antiferromagnet is lowered by zero-point fluctuations of the spins, while a calculated one is the spin within a sphere.", "Measured: band gap 1.5 eV (delafossite).", "Measured: band gap 1.5 eV (p-type).", "Measured: density 5.41 g/cm³ (delafossite).", "Measured: density 5.41 g/cm³ (delafossite, natural mineral).", "Measured: formation enthalpy -512.9 kJ/mol (298 K).", "Measured: formation enthalpy -512.9 kJ/mol (298 K, Kubaschewski's thermochemical tables).", "Measured: formation enthalpy -122.5 kcal/mol (298 K).", "Measured: saturation moment per atom 1.25 μB (delafossite, rhombohedral, powder, in a saturating field, 8 K, pulsed-field magnetization).", "Measured: volume 11.41 Å³/atom (diffraction)."], "notes_on_the_results": {"notes": ["Through its 6 O, Fe shares edges with 6 Fe. That count leaves out Cu.", "Another structure of this formula, a measured one (COD 2020230) in space group P6_3/mmc, is level with the crystal, and has nearly the same volume.", "In its magnetic order, a distortion strains the crystal by up to 0.2%, which is averaged out in the structure that is given.", "Occupations of the d shells' natural orbitals, out of 1 for each spin, with U = 2.5 eV on Fe: Fe, majority 1.00 × 3, 0.99 × 2 and minority 0.28, 0.27, 0.09 × 2, 0.07."]}, "run_times": {"relaxation_and_ground_state": ["r²SCAN+U single point, 13 runs (spin-polarised): from 5 s (4 atoms, 256 k-points) to 21 s (4 atoms, 1,024 k-points) on 4 vCPUs, summing to 2.1 min.", "r²SCAN+U single point, 9 runs (spin-polarised): from 8 s (16 atoms, 128 k-points, light settings) to 30 s (16 atoms, 256 k-points) on 16 vCPUs, summing to 2.0 min.", "r²SCAN+U relaxation (4 atoms, 400 k-points, spin-polarised, 5 steps): 19 s on 4 vCPUs (Intel Xeon).", "r²SCAN+U relaxation, 3 runs (spin-polarised): from 10 s (8 atoms, 200 k-points, 5 steps) to 14 s (16 atoms, 120 k-points, 5 steps) on 16 vCPUs, summing to 37 s.", "r²SCAN+U single point (4 atoms, 400 k-points, light settings): 4 s on 4 vCPUs (AMD EPYC).", "r²SCAN+U single point with band energies, 3 runs (16 atoms, 256 k-points, spin-polarised): from 34 s (bands at 15 k-points) to 56 s (bands at 205 k-points) on 16 vCPUs, summing to 2.1 min.", "Together these used 85 vCPU-minutes."]}}